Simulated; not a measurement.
{"formula": "VO(PO4)", "space_group": "P2_1/c", "property": "relaxed structure and formation energy", "method": {"name": "r²SCAN", "program": "dft", "known_error": "On oxides and halides in our tests, it missed measured formation enthalpies by 0.07 eV per atom and volumes by 1% on average. Its competing phases and elements may have used any of our builds. Put on one zero, their energies agreed within 0.13 meV per atom in nine of ten, but about one magnetic run in fifty ended in another state."}, "notes": ["A learned potential took the relaxation's first steps, and DFT finished it. No distortion of lower symmetry was looked for, except any that an order of spins or orbitals brings, so the crystal may be unstable against one.", "The hull is built from a list of measured and predicted phases of these elements, in the same method. Most of those were relaxed by a learned potential and then loosely by DFT, which in a few left the potential's cell as it was.", "In our tests the cohesive energies of 22 transition metals missed by 0.4 eV per atom on average, and a compound carries its elements' errors in proportion.", "A label such as O1 counts that element's sites, in the structure's order.", "The formation energy is relative to bcc V, black P (measured enthalpies usually start from red P or else from white P, which lies higher) and O₂ molecules.", "The gap in r²SCAN is typically 20 to 30% too narrow, by our tests."], "values": {"formation_energy_eV_per_atom": -2.431, "energy_above_hull_meV_per_atom": 0, "cohesive_energy_eV_per_atom": 5.61, "band_gap_eV": 1.99, "gap_is_direct": false, "least_direct_gap_eV": 2.05, "density_g_per_cm3": 3.29, "volume_Å3_per_atom": 11.67, "magnetic_order": "none", "dimensions_of_bonding": 3, "is_polar": false, "nearest_neighbours_Å": {"P–O": 1.52, "V–O": 1.57}, "neighbours": {"V": "5 O (1 at 1.57 and 4 at 1.86 to 1.89 Å) [VO₅ square pyramid; 1 more O at 2.48 Å]", "P": "4 O (1 at 1.52, 2 at 1.53 and 1 at 1.55 Å)", "O1, O2, O4 and O5": "1 P at 1.52 to 1.55 Å and 1 V at 1.86 to 1.89 Å (P–O–V 137 to 153°)", "O3": "1 V at 1.57 Å"}, "shortest_distances_of_other_pairs_Å": {"V–V": 3.84}, "lowest_mixture_of_other_formulas": [{"formula": "V2(PO4)3", "space_group": "P2_1/c", "share_of_atoms": 0.809, "formation_energy_eV_per_atom": -2.405, "structure_is_from": "the Materials Project"}, {"formula": "V2O5", "space_group": "P4/n", "share_of_atoms": 0.167, "formation_energy_eV_per_atom": -2.478, "structure_is_from": "our own calculations"}, {"formula": "O2", "space_group": "C2/m", "share_of_atoms": 0.024, "formation_energy_eV_per_atom": -0.028, "structure_is_from": "the Materials Project"}], "energy_above_that_mixture_meV_per_atom": -70}, "measured": ["Measured on VOPO4 (phase not stated): formation enthalpy -1658.5 kJ/mol (298 K).", "Measured on VPO5 (Pnma): volume 11.87 Å³/atom (diffraction)."], "structure": {"cell": {"a": 7.239, "b": 6.943, "c": 7.652, "beta": 121.84}, "sites": [["V", "4e", 0.2496, 0.2305, 0.0457], ["P", "4e", 0.2487, 0.625, 0.2544], ["O", "4e", 0.0508, 0.757, 0.1556], ["O", "4e", 0.2538, -0.0048, 0.9249], ["O", "4e", 0.2497, 0.1549, 0.2393], ["O", "4e", 0.2432, 0.0063, 0.5885], ["O", "4e", 0.4504, 0.7536, 0.3483]], "relaxed_in": "r²SCAN", "before_relaxation": {"source": "a calculated one from the Alexandria database", "space_group": "P2_1/c", "cell": {"a": 7.295, "b": 7.177, "c": 7.822, "beta": 121.52}, "sites": [["V", "4e", 0.2491, 0.2313, 0.0431], ["P", "4e", 0.2487, 0.6164, 0.2539], ["O", "4e", 0.0525, 0.7459, 0.1512], ["O", "4e", 0.2427, 0.0014, 0.9158], ["O", "4e", 0.2473, 0.1541, 0.2361], ["O", "4e", 0.2543, 0.0107, 0.5951], ["O", "4e", 0.4491, 0.7433, 0.353]]}}, "notes_on_the_results": {"notes": ["Through its 5 O, V shares corners with 4 P. Through its 4 O, P shares corners with 4 V.", "The V₂O₅ in the mixture lies 12 meV per atom below a measured form, which is in space group Pmmn (COD 2020756).", "Another structure of this formula, a measured one (COD 1526138) in space group Pnma, lies 2 meV per atom below the crystal, which counts as a tie, and its volume is about 2% larger.", "No moments survive from a start with parallel spins.", "The band gap is indirect, from the zone-boundary point k = (0.5, 0.5, 0) to Γ. The least direct gap lies at Γ. Here k is in the reciprocal axes of the conventional cell."]}, "run_times": {"relaxation_and_ground_state": ["The learned potential PET-OMat, first guess at the structure, which DFT may not use (28 atoms): 8 s on 4 vCPUs (AMD EPYC).", "r²SCAN single point, 2 runs (28 atoms): 13 s (120 k-points) and 18 s (36 k-points, spin-polarised) on 16 vCPUs.", "r²SCAN relaxation (28 atoms, 36 k-points, 7 steps): 12 s on 16 vCPUs (Intel Xeon).", "r²SCAN single point with band energies (28 atoms, 36 k-points, bands at 85 k-points): 18 s on 16 vCPUs (Intel Xeon).", "r²SCAN single point with band energies, 2 runs (28 atoms, 36 k-points, bands at 10 k-points): 9 to 10 s each on 4 vCPUs (AMD EPYC).", "Together these used 18 vCPU-minutes."]}}